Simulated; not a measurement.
{"formula": "Pu2Cl3F2", "space_group": "C2/m", "property": "relaxed structure and formation energy", "method": {"name": "r²SCAN", "program": "dft", "known_error": "On compounds of Pa to Cm in our tests, with or without rVV10, it missed over 50 measured formation enthalpies by 0.07 to 0.08 eV per atom and 147 volumes by 2.2% on average."}, "notes": ["A learned potential took the relaxation's first steps, and DFT finished it. No distortion of lower symmetry was looked for, except any that an order of spins or orbitals brings, so the crystal may be unstable against one.", "The values with spin–orbit coupling rest on a further run, with no atom moved and the spins started along c. All the others leave it out. With Pa to Cm we haven't tested the coupling's effect on the formation energy against measurement, and it can differ much between functionals and between programs.", "The hull is built from a list of measured and predicted phases of these elements, in the same method. Most of those were relaxed by a learned potential and then loosely by DFT, which in a few left the potential's cell as it was.", "In our tests the cohesive energies of Th to Cm missed by up to 1 eV per atom.", "The density takes Pu's mass number as 244.", "A label such as Cl1 counts that element's sites, in the structure's order.", "The formation energy is relative to distorted δ-Pu (not its usual form, antiferromagnetic in r²SCAN, unlike the real metal), Cl₂ molecules and F₂ molecules.", "Our list of phases has no other structure of this formula, so none was compared.", "A partly filled 5f shell has several states in r²SCAN, and a calculation can end in one that is up to 0.1 eV per atom above the lowest, with another gap and another ranking of the magnetic orders.", "The moments on plutonium are the spins alone, without the orbital moment, which opposes the spin and is usually as large or larger. The real moments on plutonium, and their order, may be quite different, or they may vanish. With five 5f electrons plutonium's real moment is about 1 μB at most, and with six it is zero, so a larger spin here doesn't mean a larger real moment.", "Plutonium has no stable isotope, so this crystal is radioactive.", "r²SCAN can choose the wrong magnetic order, or give one to a crystal that really has none."], "caution": "Some of these results are doubtful; see the notes after them.", "structure": {"cell": {"a": 12.534, "b": 3.991, "c": 6.655, "beta": 99.88}, "sites": [["Pu", "4i", 0.3263, 0, 0.7921], ["Cl", "2a", 0, 0, 0], ["Cl", "4i", 0.1332, 0, 0.5006], ["F", "4i", 0.2622, 0, 0.1243]], "relaxed_in": "r²SCAN", "before_relaxation": {"source": "a calculated one from the Alexandria database", "space_group": "C2/m", "cell": {"a": 12.515, "b": 3.921, "c": 6.849, "beta": 101.97}, "sites": [["Pu", "4i", 0.3227, 0, 0.7944], ["Cl", "2a", 0, 0, 0], ["Cl", "4i", 0.1332, 0, 0.4874], ["F", "4i", 0.2719, 0, 0.1286]]}}, "values": {"formation_energy_eV_per_atom": -3.049, "energy_above_hull_meV_per_atom": 40, "cohesive_energy_eV_per_atom": 4.78, "band_gap_eV": 0.14, "gap_is_direct": false, "least_direct_gap_eV": 0.15, "density_g_per_cm3": 6.41, "volume_Å3_per_atom": 23.42, "magnetic_order": "ferromagnetic", "kind_of_order_is_decided_in_this_method": false, "net_moment_μB_per_formula_unit": 11.0, "formation_energy_with_spin_orbit_eV_per_atom": -2.981, "band_gap_with_spin_orbit_eV": 0.1, "dimensions_of_bonding": 3, "is_polar": false, "nearest_neighbours_Å": {"Pu–F": 2.39, "Pu–Cl": 2.83}, "neighbours": {"Pu": "3 F (2 at 2.39 and 1 at 2.48 Å) and 5 Cl (1 at 2.83, 2 at 2.89 and 2 at 3.10 Å)", "Cl1": "4 Pu at 3.10 Å", "Cl2": "3 Pu (1 at 2.83 and 2 at 2.89 Å)", "F": "3 Pu (2 at 2.39 and 1 at 2.48 Å)"}, "shortest_distances_of_other_pairs_Å": {"Pu–Pu": 3.99}, "lowest_mixture_of_other_formulas": [{"formula": "Pu2Cl5", "space_group": "C2/c", "share_of_atoms": 0.5, "formation_energy_eV_per_atom": -2.467, "structure_is_from": "OQMD"}, {"formula": "Pu2ClF4", "space_group": "R-3m", "share_of_atoms": 0.5, "formation_energy_eV_per_atom": -3.711, "structure_is_from": "Alexandria"}], "energy_above_that_mixture_meV_per_atom": 40}, "notes_on_the_results": {"notes": ["Through its 5 Cl and 3 F, Pu shares faces with 2 Pu, edges with 5 Pu, and corners with 2 Pu.", "The magnetic order is undecided, since an order that lay near or below parallel spins in rougher runs has no final run on this structure.", "A distortion to a lower symmetry strains the crystal by up to 1.1% and shifts atoms by up to 0.08 Å, which is averaged out in the structure that is given. Before that averaging, Pu has 3 F (1 at 2.37, 1 at 2.42 and 1 at 2.48 Å).", "The band gap is indirect, from the zone-boundary point k = (0.5, 0.5, −0.5) to the zone-boundary point k = (0, 0, 0.5). Both edges of the gap belong to the majority spin. The least direct gap within one spin lies at the zone-boundary point k = (0, 0, 0.5). r²SCAN puts the filled 5f levels of plutonium too high and the empty ones too low, so the real gap may be much wider than r²SCAN's, as it was by 1.5 to 2 eV in our tests of three dioxides. Here k is in the reciprocal axes of the conventional cell.", "Spin–orbit coupling changes the gap by at most a third, and on average narrows the direct gaps by under a third of the least one, so the bands are taken not to be inverted by it."]}, "run_times": {"relaxation_and_ground_state": ["The learned potential PET-OMat, first guess at the structure, which DFT may not use (7 atoms): 9 s on 4 vCPUs (Intel Xeon).", "r²SCAN single point, 5 runs (7 atoms, spin-polarised): from 80 s (72 k-points) to 3.0 min (120 k-points, light settings) on 4 vCPUs (Intel Xeon), summing to 8.5 min.", "r²SCAN single point, 18 runs (spin-polarised): from 13 s (14 atoms, 60 k-points, light settings) to 7.1 min (14 atoms, 320 k-points) on 16 vCPUs, summing to 24 min.", "r²SCAN relaxation, 2 runs (spin-polarised, 8 steps): 1.8 min (7 atoms, 240 k-points) and 2.3 min (14 atoms, 64 k-points) on 16 vCPUs.", "r²SCAN single point with band energies, 2 runs (7 atoms, 264 k-points, spin-polarised): 32 s (bands at 53 k-points) and 58 s (bands at 428 k-points) on 16 vCPUs (AMD EPYC).", "r²SCAN single point with band energies (7 atoms, 84 k-points, bands at 19 k-points, spin-polarised): 1.8 min on 4 vCPUs (Intel Xeon).", "r²SCAN+SOC single point with band energies, 2 runs (7 atoms, 84 k-points): 1.9 min (bands at 19 k-points) and 6.0 min (with a search for the band edges over many further k-points) on 16 vCPUs (Intel Xeon).", "Together these used 11 vCPU-hours."]}}